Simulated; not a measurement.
{"formula": "NaCaScCl6", "space_group": "P-31c", "property": "refractive index and optical absorption", "method": {"name": "r²SCAN+rVV10 by independent particles, moved to HSE06's gap, without excitons, local fields, phonons or spin–orbit coupling", "program": "dft", "known_error": "In our tests on 54 crystals with direct gaps over 1.2 eV, it missed the refractive index measured below the gap by 3% on average, while Abbe numbers were about a quarter too high, and absorption near the edge was often only half the measured."}, "notes": ["The onsets rest on HSE06's gap, which is too narrow in such halides, and leave out excitons, which lower a real edge and so take back part of that error. In our tests on five, that gap lay from 1.5 eV under the measured edge of absorption to 0.3 above it.", "The remaining notes are on the crystal's structure and ground state.", "The gap of a halide in r²SCAN+rVV10 is typically 25 to 35% too narrow, by our tests."], "values": {"refractive_index_at_long_wavelengths": 1.72, "electronic_permittivity": 2.95, "refractive_index_at_589_nm": 1.75, "refractive_index_at_589_nm_by_polarisation": {"across c": 1.75, "along c": 1.73}, "birefringence_at_long_wavelengths": 0.018, "birefringence_at_589_nm": 0.019, "abbe_number": 36, "onset_of_direct_absorption_at_1_per_μm_eV": 5.59, "onset_above_band_gap_eV": 0.11, "onset_of_direct_absorption_at_10_per_μm_eV": 5.63, "direct_absorption_at_589_nm_per_μm": 0, "efficiency_of_an_ideal_solar_cell_0.5_μm_thick_by_direct_absorption_percent": 0.0}, "structure": {"cell": {"a": 6.701, "c": 11.831}, "sites": [["Na", "2b", 0, 0, 0], ["Ca", "2c", "1/3", "2/3", 0.25], ["Sc", "2d", "2/3", "1/3", 0.25], ["Cl", "12i", 0.0258, 0.3645, 0.6292]], "relaxed_in": "r²SCAN+rVV10", "starting_structure": "a calculated one from the Alexandria database"}, "ground_state": {"method": "r²SCAN+rVV10", "program": "dft", "energy_above_hull_meV_per_atom": 1, "magnetic_order": "none"}, "notes_on_the_results": {"notes": ["Every transition is moved up by 1.16 eV, which makes the least direct gap 5.59 eV, as in HSE06. The band gap in HSE06 is 5.48 eV, and without phonons nothing is absorbed between the two.", "The transition across r²SCAN+rVV10's least direct gap, at M, is weak: its Kane energy 2|p|²/m is 0.23 eV, as a mean over polarisations (0.26 across c and 0.19 along c). That is summed over the 2 transitions within about 0.03 eV of the lowest. The first transition at that point whose mean Kane energy is 1 eV or more lies 0.85 eV higher. But absorption is strong just above that gap, so the transition across the least direct gap doesn't describe the edge.", "Up to 13 eV, the mean ε₂, smoothed by 0.1 eV, has 5 peaks, of which the lowest in energy and the most prominent are 3.1 at 6.4 eV, 2.8 at 7.8 eV, 3.9 at 8.7 eV and 3.7 at 10.2 eV."]}, "run_times": {"this_property": ["HSE06 single point with band energies (18 atoms, 18 k-points, bands at 2 k-points): 26 s on 16 vCPUs (Intel Xeon).", "r²SCAN+rVV10 single point with independent-particle optics (18 atoms, 48 k-points, 176 bands, k·p interpolation between the k-points): 1.8 min on 4 vCPUs (Intel Xeon).", "r²SCAN+rVV10 single point with independent-particle optics (18 atoms, 48 k-points, 1 k-point for the optics, 62 empty bands): 53 s on 4 vCPUs (Intel Xeon).", "Together these used 17 vCPU-minutes."]}}